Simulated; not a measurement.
{"property": "hyperfine couplings of a paramagnetic defect, as ESR and ENDOR would see them", "host": "wurtzite AlN", "formula": "AlN", "defect": "Hf on a site of Al next to Li on a site of Al", "symbol": "Hf_Al–Li_Al", "charge": 0, "spin_S": "1/2", "method": "Every coupling is calculated by DFT, and not measured, in the plane-wave PAW program VASP 6.6.1 (a patched build), with the tensors as in Szász, Hornos, Marsman and Gali (Phys. Rev. B 88, 075202). Each is under its method's name: the screened hybrid HSE06; DD-PBE0, an unscreened hybrid with a share of 1/ε∞ = 0.236 of exact exchange (with ε∞ from r²SCAN in our DFT code); the meta-GGA r²SCAN; or the GGA PBEsol. With less exact exchange a trapped carrier tends to spread further. The cell has 160 sites, on r²SCAN's lattice from our DFT code, with the Γ point alone, a cutoff of 435 eV and the PAW files Al_GW, Hf_sv, Li_sv_GW and N. The starting structure and the spin came from an earlier search over sites, shapes and spins, in r²SCAN and HSE06 in our DFT code. HSE06 relaxed it at that spin, aiming at forces under 0.05 eV/Å. Each method was then made self-consistent at that one structure and spin, from HSE06's orbitals. To show the one k-point's error, which is probably smaller in the hybrids, PBEsol was also run on a 2×2×2 Monkhorst–Pack mesh. The contact term includes VASP's perturbative term for the core's polarisation at N, which VASP finds with a GGA's potential in every method. It leaves out the frozen core's polarisation at Al and Hf. No quadrupole coupling is given for Hf, as the field gradient there depends too much on the PAW file or on spin–orbit coupling. The calculation is scalar-relativistic, with no spin–orbit coupling, and so has no g shift and no orbital term. It has no vibrations either. Nuclear spins, moments and abundances are from EasySpin's table, after Stone (IAEA INDC(NDS)-0658 and 0650).", "lab_check": "For nuclei other than transition-metal guests' own, the method passed its check against 73 measured couplings of 45 centres: HSE06's median error in a coupling's size was 7%, with 65 within 30%. DD-PBE0's was 7%, r²SCAN's 10% and PBEsol's 19%. HSE06's median error in 16 measured quadrupole couplings' sizes was 8%, and 58 of 71 centres had the point group of their source's model. Signs weren't checked, and many of the measured values were read from abstracts or from others' tables. Another 8 measured centres have no finished calculation.", "known_error": "In tests in HSE06 on a few centres, the largest coupling of the atom with the most spin changed by up to 7% in a cell twice as large (5 centres, in SiC, AlN, Si₃N₄ and HfO₂), by up to 3% with a higher cutoff and finer grids (9 centres), and by under 1% when relaxed further (10). In the first two of those tests, weaker couplings changed by up to 11% and 6%. All of those were at the Γ point. For five more centres in smaller cells of InGaZnO₄, In₂O₃ and ZnO, three of them at a mean-value point, the higher cutoff and finer grids changed none by over 4%. In narrower gaps the spin reaches further, and the errors are larger: for Se⁺ in Si, in PBEsol, 512 sites on a mesh changed the nearest Si's coupling by about 20%, and a weaker one by over a factor of two. Each PAW file was tested on a few small radicals or free ions, against all-electron X2C in PySCF in the same functional, with the coupling's operator by our own code. Each isotope below has VASP's error in a for the worst test with s-like spin, and for the worst with pure p or d spin, whose a comes from polarisation alone, where there was such a test. Those errors are percentages of the all-electron HSE06 value, and a positive one lies on the side away from zero. With p or d spin, much of r²SCAN's and PBEsol's difference from HSE06 in a is this error in the core's treatment, so b and the atoms' spins compare the functionals more fairly. The field gradients weren't tested in that way. Quadrupole couplings of B, Zn, Ga, Ge and In may be somewhat off. Searching 61 defects again, with three times the random moves, found a lower state at 7 of their 183 stable charges (4%).", "definitions": "Couplings are for H = S·A·I, with the state's whole spin S, and include the sign of the isotope's magnetic moment. The isotropic part a is the contact term. The axial part b is half of the dipolar principal value of largest size, so an axial tensor has a + 2b along its axis and a − b across it. At g = 2, 28.0 MHz splits a line by 1 mT. Vzz is the electric field gradient's principal value of largest size, and η is |Vxx − Vyy|/|Vzz|. In the methods other than HSE06, b and Vzz are from the principal values whose axes lie nearest to HSE06's. An atom's spin is the net spin, in electrons, of all the space that is nearer to it than to any other atom, so a vacancy's is shared among its neighbours. The parts by angular momentum are those within its PAW sphere, which misses much of a diffuse orbital and can take in some of a neighbour's. Places are in Å from the defect's middle. They and the axes are in the Cartesian frame of the primitive cell below. A small v is a vacancy.", "notes": ["The quadrupole coupling of Al may be somewhat too small, through its PAW file.", "The quadrupole coupling of Li may be somewhat too large. "], "structure_in_HSE06": {"in_words": "One Li lies on a 4-fold site of Al, with 4 N at 1.92 to 2.26 Å. One Hf lies on a 4-fold site of Al, with 5 N at 1.97 to 2.81 Å. Those two atoms are 2.93 Å apart.", "atoms_as_element_x_y_z_spin": ["Li -0.73 0.51 -1.17 0.03", "Hf 0.73 -0.51 1.17 0.00", "N -0.81 2.32 -1.77 0.01", "N -0.95 0.46 0.83 0.02", "N 0.86 -0.58 -1.64 0.02", "N 2.45 0.48 0.71 0.00", "N 0.74 -2.49 0.71 0.00", "N 0.76 -0.51 3.26 0.00", "N -2.57 -0.63 -1.81 0.78"]}, "spin_on_all_atoms_by_element": {"HSE06": {"Al": 0.0, "Hf": 0.0, "Li": 0.03, "N": 0.96}, "DD-PBE0": {"Al": 0.0, "Hf": 0.0, "Li": 0.03, "N": 0.96}, "r²SCAN": {"Al": 0.0, "Hf": 0.0, "Li": 0.03, "N": 0.97}, "PBEsol": {"Al": 0.02, "Hf": 0.0, "Li": 0.03, "N": 0.95}, "PBEsol on the mesh": {"Al": 0.02, "Hf": 0.0, "Li": 0.03, "N": 0.95}}, "isotopes": {"⁷Li": {"I": "3/2", "γ/2π_MHz/T": 16.548, "Q_barn": -0.04, "natural_abundance_percent": 92.41, "tests_on_radicals": {"with s-like spin": {"all_electron_a_in_HSE06_MHz": 385, "VASP's_error_percent": {"HSE06": -5, "r²SCAN": -7, "PBEsol": -4}}}}, "¹⁷⁷Hf": {"I": "7/2", "γ/2π_MHz/T": 1.728, "Q_barn": 3.37, "natural_abundance_percent": 18.6, "tests_on_radicals": {"with pure d spin": "none", "with s-like spin": {"all_electron_a_in_HSE06_MHz": 511, "VASP's_error_percent": {"HSE06": 10, "r²SCAN": 10, "PBEsol": 12}}, "VASP's_error_in_b_in_HSE06_percent": -7}}, "¹⁴N": {"I": "1", "γ/2π_MHz/T": 3.078, "Q_barn": 0.02044, "natural_abundance_percent": 99.632, "tests_on_radicals": {"with s-like spin": {"all_electron_a_in_HSE06_MHz": 127, "VASP's_error_percent": {"HSE06": 2, "r²SCAN": 13, "PBEsol": 5}}, "with pure p spin": {"all_electron_a_in_HSE06_MHz": 26.2, "VASP's_error_percent": {"HSE06": 6, "r²SCAN": 67, "PBEsol": 22}}, "VASP's_error_in_b_in_HSE06_percent": 3}}, "²⁷Al": {"I": "5/2", "γ/2π_MHz/T": 11.103, "Q_barn": 0.1466, "natural_abundance_percent": 100.0, "tests_on_radicals": {"with s-like spin": {"all_electron_a_in_HSE06_MHz": 640, "VASP's_error_percent": {"HSE06": -1, "r²SCAN": -5, "PBEsol": 0}}, "with pure p spin": {"all_electron_a_in_HSE06_MHz": -118, "VASP's_error_percent": {"HSE06": 4, "r²SCAN": 11, "PBEsol": -4}}, "VASP's_error_in_b_in_HSE06_percent": 0}}}, "about_the_shells": "No symmetry was imposed on the runs. The approximate point group has those of the crystal's operations that keep the nearby atoms within 0.07 Å (0.2 Å in a flexible network, if its bonds match), and the main spins and their couplings within 15%, in HSE06 or on a mesh if one was run. Spins and tensors are averaged over it, since the supercell and its k-point often have less symmetry than the defect. Where they split like nuclei by more than that, the group found is too low. A shell is the nuclei of one element that lie about as far from the defect's middle and whose principal values match within about 5% of the largest, by symmetry or by chance. Its values are their mean, and its place, neighbours and axis are those of one of them. Only the defect's own atoms, those with the most spin and the most strongly coupled are given, and none that lies nearly as close to the defect's image in the next cell. The values are for one frozen structure, whose spin can be gathered on fewer atoms than ESR finds. A real centre that hops or tunnels between like distortions shows their average, and one on another of the host's sites may differ.", "approximate_point_group": "C1", "shells": [{"nucleus": "⁷Li", "count": 1, "role": "the defect's own", "place_Å": "-0.73 0.51 -1.17", "from_the_nearest_atom_with_the_most_spin_Å": 2.26, "neighbours": "4 N at 1.92 to 2.26 Å", "spin_on_each_atom": {"HSE06": 0.033, "DD-PBE0": 0.033, "r²SCAN": 0.029, "PBEsol": 0.029, "PBEsol on the mesh": 0.03}, "spin_in_its_sphere_in_HSE06": {"p": 0.003}, "isotropic_a_MHz": {"HSE06": -2.39, "DD-PBE0": -2.46, "PBEsol": -5.86, "PBEsol on the mesh": -5.49}, "axial_b_MHz": {"HSE06": 3.45, "DD-PBE0": 3.43, "r²SCAN": 3.26, "PBEsol": 2.67, "PBEsol on the mesh": 2.69}, "principal_values_in_HSE06_MHz": [-5.85, -5.82, 4.5], "axis_of_b_in_HSE06": "0.81 0.51 0.28", "quadrupole_coupling_eQVzz/h_MHz": {"HSE06": -0.31, "DD-PBE0": -0.31, "r²SCAN": -0.31, "PBEsol": -0.26, "PBEsol on the mesh": -0.26}, "η_in_HSE06": 0.77}, {"nucleus": "¹⁷⁷Hf", "count": 1, "role": "the defect's own", "place_Å": "0.73 -0.51 1.17", "from_the_nearest_atom_with_the_most_spin_Å": 4.45, "neighbours": "5 N at 1.97 to 2.81 Å", "spin_on_each_atom": {"HSE06": 0.001, "DD-PBE0": 0.001, "r²SCAN": 0.002, "PBEsol": 0.003, "PBEsol on the mesh": 0.002}, "spin_in_its_sphere_in_HSE06": {"d": 0.001}, "isotropic_a_MHz": {"HSE06": -0.42, "DD-PBE0": -0.41, "r²SCAN": -0.51, "PBEsol": -0.85, "PBEsol on the mesh": -0.67}, "axial_b_MHz": {"HSE06": 0.37, "DD-PBE0": 0.38, "r²SCAN": 0.53, "PBEsol": 0.79, "PBEsol on the mesh": 0.79}, "principal_values_in_HSE06_MHz": [-0.87, -0.7, 0.33], "axis_of_b_in_HSE06": "-0.44 0.71 0.55"}, {"nucleus": "¹⁴N", "count": 1, "role": "the one with the most spin in HSE06", "place_Å": "-2.57 -0.63 -1.81", "neighbours": "3 Al at 1.89 to 1.91 Å and 1 Li at 2.26 Å", "spin_on_each_atom": {"HSE06": 0.777, "DD-PBE0": 0.774, "r²SCAN": 0.729, "PBEsol": 0.602, "PBEsol on the mesh": 0.607}, "spin_in_its_sphere_in_HSE06": {"s": 0.018, "p": 0.505}, "isotropic_a_MHz": {"HSE06": 21.4, "DD-PBE0": 20.9, "PBEsol": 14.3, "PBEsol on the mesh": 14.2}, "core's_part_of_a_in_HSE06_MHz": -35.5, "axial_b_MHz": {"HSE06": 36.1, "DD-PBE0": 36.0, "r²SCAN": 34.5, "PBEsol": 27.8, "PBEsol on the mesh": 28.0}, "principal_values_in_HSE06_MHz": [93.6, -14.7, -14.6], "axis_of_b_in_HSE06": "0.83 0.46 0.33", "quadrupole_coupling_eQVzz/h_MHz": {"HSE06": 5.69, "DD-PBE0": 5.69, "r²SCAN": 5.32, "PBEsol": 4.28, "PBEsol on the mesh": 4.33}, "η_in_HSE06": 0.01}, {"nucleus": "²⁷Al", "count": 1, "place_Å": "-3.95 0.44 -1.11", "from_the_nearest_atom_with_the_most_spin_Å": 1.89, "neighbours": "4 N at 1.87 to 1.89 Å", "spin_on_each_atom": {"HSE06": -0.002, "DD-PBE0": -0.002, "r²SCAN": -0.004, "PBEsol": 0.0, "PBEsol on the mesh": 0.0}, "spin_in_its_sphere_in_HSE06": {"s": -0.003, "p": -0.005, "d": 0.004}, "isotropic_a_MHz": {"HSE06": -28.9, "DD-PBE0": -28.8, "r²SCAN": -28.8, "PBEsol": -23.0, "PBEsol on the mesh": -22.1}, "axial_b_MHz": {"HSE06": 1.24, "DD-PBE0": 1.24, "r²SCAN": 0.92, "PBEsol": 0.85, "PBEsol on the mesh": 0.8}, "principal_values_in_HSE06_MHz": [-30.7, -29.7, -26.5], "axis_of_b_in_HSE06": "-0.64 0.64 0.43", "quadrupole_coupling_eQVzz/h_MHz": {"HSE06": 3.94, "DD-PBE0": 3.94, "r²SCAN": 3.57, "PBEsol": 3.36, "PBEsol on the mesh": 3.36}, "η_in_HSE06": 0.75}, {"nucleus": "²⁷Al", "count": 1, "place_Å": "-2.35 -2.37 -1.12", "from_the_nearest_atom_with_the_most_spin_Å": 1.89, "neighbours": "4 N at 1.87 to 1.89 Å", "spin_on_each_atom": {"HSE06": -0.001, "DD-PBE0": -0.001, "r²SCAN": -0.003, "PBEsol": 0.001, "PBEsol on the mesh": 0.001}, "spin_in_its_sphere_in_HSE06": {"s": -0.003, "p": -0.005, "d": 0.004}, "isotropic_a_MHz": {"HSE06": -27.6, "DD-PBE0": -27.5, "r²SCAN": -27.6, "PBEsol": -21.5, "PBEsol on the mesh": -21.4}, "axial_b_MHz": {"HSE06": 1.16, "DD-PBE0": 1.15, "r²SCAN": 0.87, "PBEsol": 0.86, "PBEsol on the mesh": 0.88}, "principal_values_in_HSE06_MHz": [-29.2, -28.4, -25.3], "axis_of_b_in_HSE06": "-0.29 0.85 -0.44", "quadrupole_coupling_eQVzz/h_MHz": {"HSE06": 3.24, "DD-PBE0": 3.24, "r²SCAN": 2.87, "PBEsol": 2.6, "PBEsol on the mesh": 2.6}, "η_in_HSE06": 0.96}, {"nucleus": "²⁷Al", "count": 1, "place_Å": "-2.35 -0.51 -3.70", "from_the_nearest_atom_with_the_most_spin_Å": 1.91, "neighbours": "4 N at 1.87 to 1.91 Å", "spin_on_each_atom": {"HSE06": 0.001, "DD-PBE0": 0.001, "r²SCAN": -0.001, "PBEsol": 0.002, "PBEsol on the mesh": 0.002}, "spin_in_its_sphere_in_HSE06": {"s": -0.003, "p": -0.005, "d": 0.004}, "isotropic_a_MHz": {"HSE06": -24.2, "DD-PBE0": -24.1, "r²SCAN": -24.3, "PBEsol": -18.9, "PBEsol on the mesh": -19.1}, "axial_b_MHz": {"HSE06": 1.33, "DD-PBE0": 1.33, "r²SCAN": 1.05, "PBEsol": 0.9, "PBEsol on the mesh": 0.97}, "principal_values_in_HSE06_MHz": [-25.9, -25.2, -21.5], "axis_of_b_in_HSE06": "-0.34 -0.20 0.92", "quadrupole_coupling_eQVzz/h_MHz": {"HSE06": 5.82, "DD-PBE0": 5.81, "r²SCAN": 5.32, "PBEsol": 4.73, "PBEsol on the mesh": 4.76}, "η_in_HSE06": 0.46}, {"nucleus": "¹⁴N", "count": 1, "place_Å": "-5.45 -0.51 -1.74", "from_the_nearest_atom_with_the_most_spin_Å": 2.89, "neighbours": "4 Al at 1.88 to 1.90 Å", "spin_on_each_atom": {"HSE06": 0.047, "DD-PBE0": 0.047, "r²SCAN": 0.054, "PBEsol": 0.064, "PBEsol on the mesh": 0.057}, "spin_in_its_sphere_in_HSE06": {"s": 0.002, "p": 0.036}, "isotropic_a_MHz": {"HSE06": 3.64, "DD-PBE0": 3.56, "r²SCAN": 4.66, "PBEsol": 2.26, "PBEsol on the mesh": 2.49}, "core's_part_of_a_in_HSE06_MHz": -2.58, "axial_b_MHz": {"HSE06": 2.75, "DD-PBE0": 2.78, "r²SCAN": 3.12, "PBEsol": 3.47, "PBEsol on the mesh": 3.05}, "principal_values_in_HSE06_MHz": [9.15, 0.89, 0.88], "axis_of_b_in_HSE06": "1.00 -0.03 -0.01", "quadrupole_coupling_eQVzz/h_MHz": {"HSE06": 0.13, "DD-PBE0": 0.14, "r²SCAN": 0.17, "PBEsol": 0.25, "PBEsol on the mesh": 0.18}, "η_in_HSE06": 0.63}, {"nucleus": "¹⁴N", "count": 1, "place_Å": "-3.91 -3.21 -1.73", "from_the_nearest_atom_with_the_most_spin_Å": 2.91, "neighbours": "4 Al at 1.88 to 1.90 Å", "spin_on_each_atom": {"HSE06": 0.037, "DD-PBE0": 0.037, "r²SCAN": 0.042, "PBEsol": 0.048, "PBEsol on the mesh": 0.048}, "spin_in_its_sphere_in_HSE06": {"s": 0.002, "p": 0.028}, "isotropic_a_MHz": {"HSE06": 3.01, "DD-PBE0": 2.95, "r²SCAN": 3.72, "PBEsol": 1.82, "PBEsol on the mesh": 2.13}, "core's_part_of_a_in_HSE06_MHz": -2.01, "axial_b_MHz": {"HSE06": 2.19, "DD-PBE0": 2.19, "r²SCAN": 2.44, "PBEsol": 2.56, "PBEsol on the mesh": 2.57}, "principal_values_in_HSE06_MHz": [7.38, 0.83, 0.82], "axis_of_b_in_HSE06": "0.47 0.89 -0.01", "quadrupole_coupling_eQVzz/h_MHz": {"HSE06": 0.11, "DD-PBE0": 0.11, "r²SCAN": 0.13, "PBEsol": 0.15, "PBEsol on the mesh": 0.16}, "η_in_HSE06": 0.97}], "agreement_between_methods": {"about": "Each is against HSE06. The overlap is 1 − Σ|s − s′|/Σ(|s| + |s′|) over all atoms, and is 1 where their spins are the same. The counts and the mean are over the shells above that have a principal value of 5 MHz or more in HSE06, and the mean is of the changes' sizes, in the principal value whose axis lies nearest to that of HSE06's largest. DD-PBE0 has nearly HSE06's share of exact exchange in this host, so their agreement is little test.", "DD-PBE0": {"overlap_of_the_atoms'_spins": 1.0, "shells_with_the_same_sign_of_a": "7 of 7", "same_strongest_shell": true, "mean_change_in_the_largest_principal_value_percent": 1}, "r²SCAN": {"overlap_of_the_atoms'_spins": 0.94, "shells_with_the_same_sign_of_a": "6 of 6", "same_strongest_shell": true, "mean_change_in_the_largest_principal_value_percent": 10}, "PBEsol": {"overlap_of_the_atoms'_spins": 0.82, "shells_with_the_same_sign_of_a": "7 of 7", "same_strongest_shell": true, "mean_change_in_the_largest_principal_value_percent": 22}}, "host_crystal": {"space_group": "P6_3mc", "primitive_cell_Å": ["3.1071 0.0000 0.0000", "-1.5536 2.6908 0.0000", "0.0000 0.0000 4.9789"], "supercell_matrix": [[-4, 0, 0], [1, -2, 2], [2, 5, 0]], "nearest_image_Å": 12.4}, "run_times": ["a rough start in PBEsol or PBEsol+U, an HSE06 relaxation, and the couplings in HSE06 and then in the three other methods, and in PBEsol on a mesh, in VASP (160 atoms): 2,940 s on 16 vCPUs (Intel Xeon)."]}